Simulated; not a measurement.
{"material": "amorphous SiO₂/largely crystalline HfO₂ with an oxide layer of 50% Dy and 50% W", "family": "dipole layers between amorphous silica and largely crystalline hafnia", "design": {"dopant": "Dy", "codopant": "W", "share": 50}, "added_cations_1e14_per_cm2": {"Dy": 3.63, "W": 3.63}, "method": "Learned potentials made this structure. NEP89 quenched the two films, and PET-MAD relaxed them, and then, with every mass set to 25 u, melted the middle of the stack at 5000 K, held it at 3200 K for 4.5 ps, cooled it to 1400 K in 9 ps and then to 100 K, and relaxed it. r²SCAN in our DFT code at 500 eV (PAW, Γ point, dipole correction) then relaxed it for up to 12 steps, towards 0.12 eV/Å. Atoms tagged 0 stayed where the potentials put them, and those tagged 2 moved as one body. The undoped stacks' and crystalline oxides' values were calculated beforehand in our DFT code, with the same PAW files. A threshold shift is the vacuum step of a blank, which is the same stack with a layer of HfO₂, less this stack's. The learned potential is poor for open 4f shells, so it melted Y in place of Dy, and only the DFT relaxation tells the two apart. There Dy is trivalent, with its 4f electrons held in the core, so their levels are left out of the gap.", "check_against_measurements": "This method missed its check: for six elements, differences between mean shifts were 0.32 V off, where 0.25 was allowed and predicting no change gives 0.44. That supports a large change's direction, and not its size. The other quantities are unchecked. Measured with Dy alone, in other stacks: about −0.25 V from a 1 nm cap, of which an unknown share reached the interface (Van Elshocht et al., Journal of Vacuum Science and Technology B 27, 209, 2009). No measured shift was compared for W.", "limits": "There is no silicon channel, gate metal or fixed charge, and the layer was put at the interface by hand. The potentials have no explicit long-range electrostatics. PET-MAD's energies favour large dipoles more than r²SCAN's do, so it probably exaggerates differences between layers. The slab's free faces can set its gap. The melt's height is fixed by an assumed volume for each oxide, which the added thickness mostly repeats.", "note": "This is one small glass. Its step scatters from glass to glass by 0.6 to 1.2 V, depending on the layer, so only the mean of many is a prediction. A state's shares are as our DFT code divides it among the atoms, and another division would give other shares.", "caution": "Some of these results are doubtful; see the notes after them.", "zero_of_the_shifts": "The blank only adds HfO₂ to HfO₂, which should shift nothing, yet its vacuum step lies 0.26 ± 0.05 V from that of the stack with no layer, for an unknown cause. So the zero of these shifts is unsure by about that much, and those from the blank were mostly more negative than the measured ones.", "threshold_shift_of_all_cells_V": {"mean": -0.297, "standard_error": 0.073, "cells": 128, "mean_from_the_stack_with_no_layer": -0.032}, "r2SCAN": {"vacuum_step_hafnia_less_silica_eV": 0.451, "slab_gap_eV": 3.067, "highest_filled_state_shares": {"Si": 0.0, "O": 0.95, "Hf": 0.05, "W": 0.0, "Dy": 0.0}, "lowest_empty_state_shares": {"Si": 0.0, "O": 0.38, "Hf": 0.04, "W": 0.55, "Dy": 0.02}, "threshold_shift_V": -0.847, "largest_force_left_eV_per_angstrom": 0.09, "dopants": {"Dy": {"effective_coordination_number": 5.11, "oxygen_bond_angstrom": 2.254, "share_of_its_oxygens_on_Si": 0.29, "share_of_its_oxygens_on_Hf": 0.47}, "W": {"effective_coordination_number": 4.27, "oxygen_bond_angstrom": 1.823, "share_of_its_oxygens_on_Si": 0.18, "share_of_its_oxygens_on_Hf": 0.47}}, "Si_O_Si_bridges": 43, "oxygens_on_one_Si": 10, "O_O_bonds": 0}, "structure_from_the_learned_potentials": {"cell_angstrom": [10.5, 10.5, 31.0], "elements": "Si O O Si Si Si Si O O Si Si O Si O O O O O O Si O O Si O O O O Si O Si O Si O O O O O O Si O O O Si O Si O Si Si O Si O Si Si O O Si O O O O O O O Si O Si O O O O O O O O O O Hf O O O O O O Hf Hf O Hf Hf Hf Hf O Hf O O Hf Hf Hf O O O O O O Hf Hf O O O O O O O Hf O O Hf O O O O O Hf O Hf O O O O O O O Hf O Hf O Hf Hf O O O Hf O Hf Hf O O W O O W O Dy O O Dy O O O Dy W O O O O O O W Dy O O", "tags": "11100111110010101000110110011010100010101011100001110010100110110111010111121121121111111211121121112122112111212211122121112212122112112111221111111111111111111111111111", "positions_angstrom": [[10.378, 9.801, 11.159], [4.433, 4.728, 10.539], [2.578, 8.376, 11.815], [3.596, 3.694, 6.678], [5.059, 10.08, 8.498], [6.678, 3.508, 12.295], [6.295, 1.072, 16.779], [9.224, 9.807, 12.297], [9.552, 1.712, 14.473], [1.224, 7.398, 11.785], [6.963, 6.134, 8.266], [6.933, 4.547, 8.556], [7.695, 9.573, 12.797], [4.485, 0.013, 5.288], [5.392, 2.51, 12.33], [4.47, 0.942, 7.802], [1.117, 0.089, 11.987], [0.477, 1.61, 7.945], [4.698, 9.013, 7.35], [1.615, 8.083, 7.137], [3.694, 5.688, 12.909], [10.134, 5.68, 9.424], [4.222, 6.594, 6.631], [0.139, 3.792, 11.495], [7.618, 3.434, 10.967], [10.227, 4.294, 7.287], [6.672, 10.283, 8.665], [2.52, 9.837, 12.485], [2.854, 2.88, 13.015], [5.058, 1.201, 6.285], [7.274, 0.55, 13.351], [3.952, 9.093, 5.886], [10.013, 0.071, 9.803], [4.401, 7.62, 5.35], [2.312, 8.982, 5.928], [0.42, 6.954, 7.065], [1.179, 4.6, 14.32], [8.428, 6.353, 7.563], [4.314, 3.332, 9.708], [5.656, 6.439, 7.373], [0.257, 8.285, 10.788], [4.059, 3.789, 8.226], [3.852, 2.025, 12.093], [3.393, 2.303, 10.542], [7.144, 3.202, 9.43], [4.502, 2.638, 5.834], [7.608, 0.792, 7.766], [0.862, 3.185, 7.762], [8.03, 2.126, 8.637], [5.92, 8.196, 10.502], [7.302, 9.304, 19.666], [0.662, 4.763, 10.332], [9.959, 5.845, 7.804], [2.048, 3.235, 6.662], [6.842, 9.035, 11.553], [10.395, 0.1, 8.199], [6.8, 7.238, 9.5], [1.39, 3.783, 9.189], [3.802, 5.15, 6.03], [4.816, 9.255, 9.878], [3.726, 0.397, 12.269], [8.996, 0.065, 7.337], [7.614, 3.162, 13.566], [4.853, 5.663, 11.769], [0.916, 9.347, 7.938], [7.949, 1.728, 14.237], [5.706, 2.519, 9.621], [5.044, 7.184, 11.386], [6.688, 1.162, 6.45], [1.547, 5.966, 11.079], [2.917, 7.122, 7.546], [6.178, 5.037, 12.454], [3.484, 7.401, 22.182], [1.422, 3.52, 20.941], [9.521, 6.296, 15.726], [6.662, 0.106, 25.712], [7.811, 4.287, 20.232], [4.957, 8.488, 14.575], [8.591, 5.883, 24.072], [9.431, 5.288, 20.955], [7.739, 8.38, 16.752], [9.856, 3.842, 23.331], [1.968, 9.689, 19.201], [8.504, 0.599, 19.742], [10.409, 1.845, 16.492], [7.134, 3.706, 18.49], [2.769, 1.089, 19.981], [5.074, 6.428, 21.224], [10.494, 2.164, 22.131], [5.189, 5.683, 24.582], [6.559, 6.058, 19.963], [5.529, 2.204, 22.727], [4.596, 0.471, 19.395], [3.502, 9.274, 24.54], [5.676, 9.841, 20.951], [10.232, 5.771, 22.813], [7.528, 7.461, 23.366], [9.05, 2.491, 20.632], [3.572, 2.856, 19.057], [6.664, 1.154, 20.714], [6.574, 4.684, 25.556], [9.793, 3.706, 16.846], [0.294, 7.384, 23.836], [5.422, 9.725, 24.522], [2.75, 8.229, 20.419], [6.181, 8.202, 22.027], [7.335, 2.549, 23.622], [6.166, 5.844, 22.823], [6.201, 3.516, 21.032], [3.798, 4.827, 21.023], [1.913, 2.346, 23.457], [4.941, 8.166, 19.865], [2.666, 0.418, 23.285], [5.987, 7.753, 24.692], [0.634, 5.785, 18.954], [9.879, 7.009, 19.889], [3.884, 2.056, 21.555], [6.307, 0.138, 22.905], [4.547, 3.97, 23.559], [5.425, 7.463, 17.125], [3.435, 6.414, 25.084], [2.788, 3.878, 22.552], [9.879, 0.725, 18.212], [6.718, 7.69, 18.697], [8.47, 9.14, 23.983], [9.814, 0.674, 23.427], [5.706, 10.161, 16.207], [8.826, 2.27, 25.662], [1.766, 1.256, 17.863], [1.762, 5.509, 23.05], [4.382, 1.16, 24.108], [2.37, 4.685, 19.494], [5.136, 2.151, 17.173], [8.104, 0.799, 24.543], [3.065, 6.572, 19.432], [10.094, 9.177, 22.72], [8.228, 3.926, 24.757], [9.939, 8.833, 18.818], [1.396, 0.842, 21.469], [9.001, 7.521, 21.868], [2.385, 7.542, 23.84], [1.38, 9.473, 23.588], [5.623, 2.29, 19.303], [3.082, 2.518, 16.848], [2.968, 9.47, 16.795], [0.842, 8.042, 16.918], [2.928, 4.974, 14.403], [3.801, 1.131, 15.264], [1.501, 2.304, 15.495], [6.407, 7.862, 15.629], [8.421, 6.432, 18.483], [0.715, 2.69, 13.213], [0.899, 7.804, 21.083], [3.567, 9.961, 21.521], [9.957, 8.201, 14.929], [7.343, 1.741, 15.733], [2.261, 4.247, 17.486], [3.922, 3.871, 15.36], [8.096, 4.997, 16.735], [0.676, 9.646, 17.79], [7.758, 8.597, 14.106], [7.053, 1.025, 18.188], [2.491, 9.591, 14.104], [2.75, 6.331, 15.488], [0.107, 10.224, 16.058], [0.558, 7.428, 13.247], [3.846, 9.881, 15.382], [0.822, 5.711, 16.732], [6.741, 6.187, 15.226], [9.503, 10.228, 21.11]]}, "structure_after_r2SCAN": {"cell_angstrom": [10.5, 10.5, 31.0], "elements": "Si O O Si Si Si Si O O Si Si O Si O O O O O O Si O O Si O O O O Si O Si O Si O O O O O O Si O O O Si O Si O Si Si O Si O Si Si O O Si O O O O O O O Si O Si O O O O O O O O O O Hf O O O O O O Hf Hf O Hf Hf Hf Hf O Hf O O Hf Hf Hf O O O O O O Hf Hf O O O O O O O Hf O O Hf O O O O O Hf O Hf O O O O O O O Hf O Hf O Hf Hf O O O Hf O Hf Hf O O W O O W O Dy O O Dy O O O Dy W O O O O O O W Dy O O", "tags": "11100111110010101000110110011010100010101011100001110010100110110111010111121121121111111211121121112122112111212211122121112212122112112111221111111111111111111111111111", "positions_angstrom": [[10.353, 9.712, 11.121], [4.44, 4.673, 10.547], [2.566, 8.311, 11.677], [3.596, 3.694, 6.678], [5.059, 10.08, 8.498], [6.677, 3.416, 12.307], [6.295, 0.709, 16.657], [9.2, 9.682, 12.246], [9.543, 1.488, 14.389], [1.23, 7.318, 11.701], [6.963, 6.134, 8.266], [6.933, 4.547, 8.556], [7.688, 9.421, 12.773], [4.485, 0.013, 5.288], [5.386, 2.418, 12.306], [4.47, 0.942, 7.802], [1.092, 0.005, 11.932], [0.477, 1.61, 7.945], [4.698, 9.013, 7.35], [1.615, 8.083, 7.137], [3.701, 5.552, 12.933], [10.106, 5.646, 9.424], [4.222, 6.594, 6.631], [0.135, 3.762, 11.497], [7.616, 3.37, 10.975], [10.227, 4.294, 7.287], [6.672, 10.283, 8.665], [2.493, 9.742, 12.404], [2.842, 2.793, 12.972], [5.058, 1.201, 6.285], [7.243, 0.382, 13.342], [3.952, 9.093, 5.886], [9.994, 0.037, 9.789], [4.401, 7.62, 5.35], [2.312, 8.982, 5.928], [0.42, 6.954, 7.065], [1.203, 4.338, 14.366], [8.428, 6.353, 7.563], [4.311, 3.299, 9.7], [5.656, 6.439, 7.373], [0.241, 8.208, 10.72], [4.059, 3.789, 8.226], [3.847, 1.94, 12.058], [3.4, 2.242, 10.506], [7.139, 3.197, 9.431], [4.502, 2.638, 5.834], [7.608, 0.792, 7.766], [0.862, 3.185, 7.762], [8.03, 2.126, 8.637], [5.875, 8.142, 10.497], [7.147, 8.75, 19.557], [0.645, 4.727, 10.33], [9.959, 5.845, 7.804], [2.048, 3.235, 6.662], [6.803, 8.979, 11.52], [10.395, 0.1, 8.199], [6.788, 7.217, 9.497], [1.39, 3.783, 9.189], [3.802, 5.15, 6.03], [4.798, 9.223, 9.858], [3.694, 0.316, 12.213], [8.996, 0.065, 7.337], [7.588, 3.006, 13.586], [4.853, 5.588, 11.797], [0.916, 9.347, 7.938], [7.944, 1.545, 14.217], [5.708, 2.499, 9.591], [5.032, 7.106, 11.383], [6.688, 1.162, 6.45], [1.593, 5.907, 10.989], [2.917, 7.122, 7.546], [6.187, 4.948, 12.458], [3.264, 6.825, 22.04], [1.33, 2.817, 20.714], [9.455, 5.877, 15.614], [6.456, -0.542, 25.578], [7.64, 3.766, 20.103], [4.921, 8.165, 14.416], [8.386, 5.234, 23.937], [9.35, 4.668, 20.787], [7.698, 7.986, 16.658], [9.65, 3.194, 23.196], [1.808, 9.214, 19.023], [8.342, 0.071, 19.661], [10.437, 1.442, 16.45], [7.076, 3.185, 18.361], [2.564, 0.661, 19.845], [4.852, 5.872, 21.061], [10.304, 1.5, 22.035], [4.984, 5.035, 24.447], [6.383, 5.518, 19.826], [5.332, 1.574, 22.614], [4.392, -0.018, 19.292], [3.297, 8.626, 24.405], [5.499, 9.262, 20.83], [10.027, 5.118, 22.697], [7.323, 6.813, 23.231], [8.873, 1.896, 20.553], [3.496, 2.4, 18.92], [6.482, 0.576, 20.63], [6.369, 4.036, 25.421], [9.796, 3.303, 16.757], [0.089, 6.735, 23.701], [5.216, 9.077, 24.387], [2.568, 7.73, 20.302], [5.985, 7.591, 21.888], [7.13, 1.901, 23.488], [5.922, 5.229, 22.67], [6.05, 2.944, 20.882], [3.614, 4.239, 20.94], [1.708, 1.698, 23.322], [4.776, 7.638, 19.713], [2.461, -0.231, 23.15], [5.782, 7.105, 24.557], [0.544, 5.315, 18.834], [9.716, 6.436, 19.774], [3.699, 1.488, 21.433], [6.102, -0.51, 22.77], [4.342, 3.321, 23.424], [5.319, 7.148, 16.963], [3.23, 5.766, 24.949], [2.603, 3.236, 22.418], [9.784, 0.234, 18.17], [6.557, 7.171, 18.587], [8.265, 8.492, 23.848], [9.609, 0.026, 23.292], [5.782, 9.838, 15.955], [8.621, 1.622, 25.527], [1.65, 0.948, 17.753], [1.557, 4.86, 22.915], [4.177, 0.512, 23.974], [2.245, 4.15, 19.378], [5.091, 1.716, 17.081], [7.899, 0.15, 24.408], [2.976, 6.034, 19.397], [9.899, 8.534, 22.589], [8.023, 3.277, 24.622], [9.78, 8.255, 18.653], [1.222, 0.212, 21.327], [8.806, 6.862, 21.733], [2.18, 6.893, 23.705], [1.175, 8.824, 23.453], [5.478, 1.746, 19.21], [3.066, 2.131, 16.712], [3.07, 9.198, 16.655], [0.811, 7.652, 16.734], [2.974, 4.7, 14.39], [3.868, 0.857, 15.097], [1.488, 1.918, 15.365], [6.366, 7.543, 15.521], [8.269, 5.906, 18.355], [0.678, 2.54, 13.186], [0.705, 7.319, 20.932], [3.405, 9.366, 21.407], [9.86, 7.823, 14.845], [7.361, 1.53, 15.729], [2.233, 3.841, 17.35], [3.977, 3.571, 15.306], [8.04, 4.519, 16.581], [0.469, 9.166, 17.702], [7.739, 8.357, 14.006], [6.952, 0.506, 18.098], [2.449, 9.391, 13.99], [2.792, 6.007, 15.525], [-0.073, 9.83, 15.976], [0.566, 7.262, 13.154], [3.872, 9.593, 15.204], [0.781, 5.316, 16.609], [6.712, 5.871, 15.112], [9.321, 9.612, 20.979]]}, "notes_on_the_results": {"known_limit": "Where our DFT code holds a lanthanide's 4f shell in the core, it uses pslibrary's PAW files with an added f projector. That projector was set by agreement with VASP, so a repeat in VASP isn't wholly independent. "}, "run_times": ["melt and quench of 2 cells with the learned potential PET-MAD, 64 runs (170 atoms): 2,054 to 5,430 s each on 4 vCPUs (AMD EPYC, Intel Xeon).", "r²SCAN relaxation in our DFT code, 128 runs (170 atoms): 115 to 960 s each on 16 vCPUs (AMD EPYC, Intel Xeon).", "HSE06 single point in our DFT code, 4 runs (170 atoms): 704 to 1,156 s each on 16 vCPUs (AMD EPYC, Intel Xeon)."]}